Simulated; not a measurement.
{"formula": "PbSn2I6", "space_group": "R-3m", "property": "Bader charges", "method": {"name": "r²SCAN+rVV10, with Bader's analysis of the density", "program": "our DFT code", "known_error": "In our tests on over 100 crystals, our DFT code's and VASP's mean charges of an element differed by 0.01 e in the median, and by about 0.3 e at most, in perchlorates, where our DFT code's match a calculation with all the electrons."}, "notes": ["A Bader charge is not an oxidation state: in a salt it's usually smaller, and in an alloy it also counts how the atoms share the space.", "Our own script averages the atoms' charges, and gives any maximum of the density on a bond between two like atoms of a non-metal or metalloid to those atoms.", "The values leave out spin–orbit coupling.", "The remaining notes are on the crystal's structure and ground state.", "Without spin–orbit coupling, the gap in r²SCAN+rVV10 of a halide of Tl or Pb is typically about 10% too narrow.", "With spin–orbit coupling a gap in r²SCAN+rVV10 is usually too narrow, so it needn't be nearer the real one than the gap without."], "values": {"mean_charges_e": {"Pb": 0.99, "Sn": 0.97, "I": -0.49}, "mean_basin_volumes_Å3": {"Pb": 26.5, "Sn": 25.3, "I": 48.6}}, "structure": {"cell": {"a": 4.501, "c": 63.421}, "sites": [["Pb", "3a", 0, 0, 0], ["Sn", "6c", 0, 0, 0.4449], ["I", "6c", 0, 0, 0.0825], ["I", "6c", 0, 0, 0.1926], ["I", "6c", 0, 0, 0.3031]], "relaxed_in": "r²SCAN+rVV10", "starting_structure": "a calculated one, made by putting other elements into a structure from the Materials Project or the Crystallography Open Database and relaxing it with the learned potential PET-OMat"}, "ground_state": {"method": "r²SCAN+rVV10", "program": "our DFT code", "energy_above_hull_meV_per_atom": 0, "magnetic_order": "none"}, "run_times": {"this_property": ["Our DFT code, r²SCAN+rVV10 single point with Bader charges (9 atoms, 128 k-points): 45 s on 4 vCPUs (Intel Xeon)."]}}